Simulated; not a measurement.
{"film": "amorphous In–Ga–Zn oxide (In:Ga:Zn = 2:1:1)", "defect": "an oxygen vacancy", "method": "Plane-wave PAW DFT in VASP 6.6.1, with the potentials In_d, Ga_d_GW, Zn, O and H, at 450 eV, in a periodic amorphous cell of about 72 metal atoms, made self-consistent at the one k-point (¼, ¼, ¼). Each run begins with a rough one in PBEsol, which in a charged cell gives a BRMIX warning, as it starts from neutral atoms. Every run is a single point at a structure that r²SCAN relaxed in our DFT code, in a cell that a learned potential had quenched. A defect's structure is a minimum from a search about one site. It needn't be the lowest there, nor its charge the stable one. The cell has one defect for about 100 O, and a uniform background cancels any charge. Its O are matched to the perfect film's by the least movement, which also names any vacant site, and a distance from the defect is from the nearest of that site and its H. The O K edge is the absorption of X-rays by one O's 1s electron, in the dipole approximation, as the mean of three polarisations. The cell is made self-consistent, without spin, with a whole 1s electron or half of one taken from that O and from the cell, in the meta-GGA r²SCAN or LAK. With that density held, the empty levels are found at four special k-points. A line's energy is its level, plus the cost in total energy of the whole hole in the same functional, plus one constant for each method, which puts crystalline ZnO's highest peak at 537.6 eV, the median of seven published spectra, which span 1.1 eV. Lines are Gaussians, 1 eV wide at half height, and there are no vibrations or excitations of a second electron. Everything is for 528 to 548 eV. The edge is where the cross-section first reaches 0.25 Mb, the mean energy is weighted by it, and a peak is a maximum that stands out by 3% of the highest. An initial-state shift is the depth of r²SCAN's 1s level with no hole, less the mean in the perfect cell. For that, the levels of the half of the atoms that lie furthest from the defect are aligned with the perfect cell's. The O is the hydroxyl's, or at a vacancy the one within 4 Å whose level the vacancy changes most, up or down. It's compared with the O at the same site of the perfect film. A film's spectrum would be the mean over all its O. In, Ga and Zn count as bonded to O within 2.65, 2.35 and 2.5 Å, and to H within 2.45, 2.2 and 2.25, and H to O within 1.3.", "film's_making": "The film is modelled by 8 cubic, periodic and stoichiometric cells of 171 atoms, with no surface and no hydrogen of their own. A learned potential cooled each from a melt, at 10 K/ps from 1,900 to 700 K, at no pressure. r²SCAN relaxed the cells to zero pressure, though a cube keeps a shear stress of about 1 GPa, and aged them: it put a vacancy (neutral, and +2) or a proton at each O, or a hydride beside each metal atom, relaxed, undid that and relaxed again, and kept any form that was over 0.04 eV lower with no O–O or metal–metal bond. A wider search can still find lower ones. A sputtered or ALD film isn't made so, and its structure may differ.", "known_errors": "At three sites in r²SCAN with a whole hole, a 3×3×3 mesh in place of the four k-points changed the cross-section by 1% on average, and moved the edge and peaks by at most 0.1 eV, though a faint peak can come or go. No larger cell was tried, and no second code has repeated a spectrum.", "lab_check": "Six measured peaks of crystalline β-Ga₂O₃, In₂O₃ and Mg(OH)₂ were compared with our nearest ones. On the scale that we had fixed beforehand, from the highest peaks of ZnO and MgO, r²SCAN's with a whole hole were 1.0 eV off on average, or 30% of the peaks' spacing, which misses our bar of 15%. That matched different peaks of MgO, so after seeing the spectra we set the scale here on ZnO alone. On it the miss is 0.5 eV (15%) with a whole hole in either functional, which is no fresh test. Half a hole does as well on the oxides, but gives no separate first peak in the hydroxide. The heights weren't checked, and we found no measured spectrum of a film like these or of a defect.", "series": "O K edges: oxygen vacancies in amorphous In–Ga–Zn oxide (In:Ga:Zn = 2:1:1)", "cell": {"name": "cell 4, site 151", "atoms_with_no_defect": "In36 Ga18 Zn18 O99", "side_Å": 13.0, "film's_density_g/cm³": 6.1}, "charge": "0", "metals_about_the_vacant_site_in_the_perfect_film": "Ga2Zn", "atoms_within_4_Å_of_the_defect_or_described_below,_by_their_numbers_in_this_cell,_xyz_in_Å": "the vacant site: 0.00 0.00 0.00; Zn 58: -1.08 0.54 -0.96; Ga 47: 1.14 0.94 0.50; Ga 40: -0.41 -1.49 1.64; O 145: 1.03 -2.08 0.60; Ga 39: 1.43 -1.59 -1.26; O 160: 2.56 -0.21 -0.42; O 161: -0.36 -2.18 -1.62; O 73: -1.11 -0.01 2.55; O 150: -2.83 0.23 0.13; O 112: -1.13 2.56 -0.85; O 139: 0.34 2.63 1.51; O 153: 1.93 0.57 2.31; O 154: 2.10 2.49 -0.42; O 95: -1.86 -2.49 1.10; O 102: 1.26 -0.72 -3.02; Ga 51: -2.65 0.86 1.90; O 156: -1.69 0.40 -2.96; Zn 69: 0.61 3.04 -1.61; Zn 64: -3.30 -1.63 -0.36; In 6: -0.73 -1.48 -3.55; In 11: 0.55 1.82 3.47", "about_this_form": ["In r²SCAN this form's highest filled level lies 0.3 to 0.7 eV under the conduction edge. "], "O": "atom 145", "is": "the most changed O within 4 Å", "neighbours_(and_how_many_O_each_metal_has)": "Ga at 1.86 Å (4 O), Ga at 1.97 Å (5 O), In at 2.11 Å (6 O)", "from_the_defect_Å": 2.4, "in_the_perfect_film": "Ga at 1.89 Å (5 O), Ga at 1.94 Å (5 O), In at 2.05 Å (6 O)", "moved_from_there_Å": 0.16, "initial-state_shift_in_r²SCAN_eV": 0.08, "of_which_the_change_from_the_perfect_film_eV": 0.35, "absorption_in_the_perfect_film": {"cross-section_in_Mb_at_every_0.5_eV_from_528_eV": {"r²SCAN, whole hole": "0.00 0.00 0.00 0.00 0.00 0.01 0.04 0.10 0.20 0.38 0.63 0.83 0.88 0.84 0.82 0.80 0.71 0.63 0.55 0.49 0.47 0.47 0.53 0.74 0.90 0.87 0.80 0.74 0.72 0.63 0.46 0.38 0.40 0.43 0.46 0.47 0.44 0.43 0.42 0.40 0.37", "r²SCAN, half a hole": "0.00 0.00 0.00 0.00 0.01 0.04 0.08 0.14 0.23 0.37 0.55 0.73 0.90 0.96 0.87 0.86 0.84 0.72 0.60 0.55 0.51 0.50 0.62 0.80 0.89 0.96 0.96 0.97 0.99 0.78 0.58 0.52 0.51 0.53 0.56 0.55 0.53 0.52 0.50 0.48 0.45", "LAK, whole hole": "0.00 0.00 0.00 0.00 0.00 0.01 0.05 0.10 0.21 0.39 0.63 0.80 0.83 0.80 0.81 0.79 0.69 0.61 0.54 0.47 0.44 0.44 0.49 0.67 0.84 0.83 0.78 0.72 0.69 0.63 0.48 0.39 0.39 0.42 0.45 0.46 0.44 0.42 0.41 0.39 0.37"}, "peaks_in_eV_(and_Mb)": {"r²SCAN, whole hole": "533.9 (0.88), 540.1 (0.90), 545.4 (0.47)", "r²SCAN, half a hole": "534.3 (0.97), 541.8 (1.00), 545.1 (0.57)", "LAK, whole hole": "533.8 (0.83), 540.2 (0.85), 545.3 (0.46)"}, "edge_eV": {"r²SCAN, whole hole": 532.16, "r²SCAN, half a hole": 532.1, "LAK, whole hole": 532.15}, "mean_energy_eV": {"r²SCAN, whole hole": 539.26, "r²SCAN, half a hole": 539.54, "LAK, whole hole": 539.27}}, "absorption_with_the_defect": {"cross-section_in_Mb_at_every_0.5_eV_from_528_eV": {"r²SCAN, whole hole": "0.00 0.00 0.00 0.00 0.00 0.02 0.07 0.19 0.43 0.64 0.64 0.67 0.80 0.88 0.87 0.73 0.64 0.66 0.63 0.53 0.49 0.49 0.50 0.58 0.69 0.70 0.69 0.67 0.64 0.60 0.52 0.45 0.40 0.40 0.43 0.46 0.44 0.39 0.38 0.40 0.40", "r²SCAN, half a hole": "0.00 0.00 0.00 0.00 0.02 0.06 0.12 0.24 0.46 0.62 0.61 0.65 0.85 1.06 0.96 0.79 0.78 0.77 0.67 0.60 0.58 0.54 0.57 0.69 0.75 0.79 0.83 0.85 0.84 0.75 0.64 0.53 0.48 0.49 0.53 0.53 0.49 0.46 0.46 0.47 0.47", "LAK, whole hole": "0.00 0.00 0.00 0.00 0.00 0.02 0.08 0.21 0.44 0.61 0.60 0.65 0.75 0.85 0.86 0.72 0.61 0.63 0.61 0.51 0.46 0.47 0.47 0.55 0.65 0.67 0.66 0.65 0.61 0.58 0.52 0.45 0.40 0.39 0.43 0.45 0.42 0.38 0.38 0.39 0.39"}, "peaks_in_eV_(and_Mb)": {"r²SCAN, whole hole": "534.7 (0.89), 540.3 (0.71), 545.6 (0.46)", "r²SCAN, half a hole": "534.6 (1.06), 541.7 (0.86), 545.3 (0.54)", "LAK, whole hole": "534.8 (0.88), 540.3 (0.67), 545.5 (0.45)"}, "edge_eV": {"r²SCAN, whole hole": 531.66, "r²SCAN, half a hole": 531.52, "LAK, whole hole": 531.61}, "mean_energy_eV": {"r²SCAN, whole hole": 539.01, "r²SCAN, half a hole": 539.17, "LAK, whole hole": 539.02}}, "change_from_the_perfect_film_eV": {"edge": {"r²SCAN, whole hole": -0.51, "r²SCAN, half a hole": -0.58, "LAK, whole hole": -0.54}, "mean energy": {"r²SCAN, whole hole": -0.25, "r²SCAN, half a hole": -0.37, "LAK, whole hole": -0.26}}, "run_times": ["r²SCAN ground state, with core levels and field gradients, in VASP, 2 runs (170 to 171 atoms): 772 to 816 s each on 16 vCPUs (AMD EPYC).", "r²SCAN single point with a core hole, and its absorption at that density, in VASP, 2 runs (170 to 171 atoms): 1,475 to 2,087 s each on 16 vCPUs (Intel Xeon).", "r²SCAN single point with half a core hole, and its absorption at that density, in VASP, 2 runs (170 to 171 atoms): 1,435 to 1,993 s each on 16 vCPUs (AMD EPYC, Intel Xeon).", "LAK single point with a core hole, and its absorption at that density, in VASP, 2 runs (170 to 171 atoms): 1,652 to 2,488 s each on 16 vCPUs (AMD EPYC, Intel Xeon).", "LAK ground state, with core levels and field gradients, in VASP, 2 runs (170 to 171 atoms): 542 to 632 s each on 16 vCPUs (AMD EPYC, Intel Xeon)."]}